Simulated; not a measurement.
{"formula": "Th2S5", "space_group": "Pbcn", "property": "point defect", "of": {"defect": "O on S's site", "site": ["S", "4c", 0, 0.7517, 0.25]}, "method": {"name": "r²SCAN supercell at one k-point, searched from several starting structures in PBEsol, corrected for its size, and set against HSE06's band edges", "program": "VASP 6.6.1, with our DFT code for the band edges and the permittivity, and pydefect 0.10.1 for the correction"}, "notes": ["O₂ is taken as no richer than at 1000 K and 1 bar, and all else is at 0 K.", "An electron that might trap itself beside it wasn't sought. Only the nearest neighbours are listed, so longer bonds may be left out. HSE06 often makes so wide a gap too narrow, by a few tenths of an eV or, in the widest, by over 2 eV, so levels may lie further from one edge or both than is given, and one just inside the true gap may be missed. The edges' error also passes into the formation energies of charged states, and of those with a shallow or localised carrier.", "The remaining notes are on the crystal's structure and ground state.", "The gap in r²SCAN is typically 20 to 30% too narrow, by our tests."], "caution": "Some of these results are doubtful; see the notes after them.", "structure": {"cell": {"a": 7.646, "b": 10.226, "c": 7.686}, "sites": [["Th", "8d", 0.2325, 0.1461, 0.0203], ["S", "4c", 0, 0.7517, 0.25], ["S", "8d", 0.0978, 0.3986, 0.1506], ["S", "8d", 0.1381, 0.1082, 0.389]], "relaxed_in": "r²SCAN", "starting_structure": "a calculated one from the Materials Project"}, "values": {"host_band_gap_eV": 2.74, "stable_charges": [0, -2, -4], "transition_levels": [{"charges": "0/-2", "above_valence_band_eV": 2.26, "below_conduction_band_eV": 0.47}, {"charges": "-2/-4", "above_valence_band_eV": 2.39, "below_conduction_band_eV": 0.35}], "formation_energy_with_fermi_level_at_valence_band_top_eV": {"+2": 1.82, "0": 1.79, "-2": 6.32, "-3": 8.87, "-4": 11.09}, "formation_energy_with_fermi_level_in_mid_gap_eV": 1.79, "growth_for_these_energies": {"favours_the_defect": "most", "chemical_potentials_from_elements_at_0_K_eV": {"O": -3.06, "S": 0.0}, "in_equilibrium_with": ["elemental S", "solid ThOS from the Materials Project"]}}, "ground_state": {"method": "r²SCAN", "program": "our DFT code", "energy_above_hull_meV_per_atom": 0, "magnetic_order": "none"}, "notes_on_the_results": {"notes": ["Charges from +2 to −4 were calculated, in a supercell of 56 atoms whose images lie 10.8 Å apart. There, at one mean-value k-point, away from Γ, VASP relaxed 30 defect structures with PBEsol, and then, with r²SCAN, the best at each charge that the defect held. A relaxation stops, often at its first step in the second functional, once it is predicted to gain under 4 meV more in the first or 8 meV in the second, and that gain is counted. One that runs out of steps may have up to 50 meV left. The size correction (after Kumagai and Oba) uses a static permittivity of 18 to 33 by axis. Of three sites it is on the one that is lowest at a charge of 0, by 0.07 and 0.53 eV in PBEsol. Its other charges were started only there, and on another site its levels may differ.", "Aligned by the mean electrostatic potential, HSE06's valence-band top lies 0.29 eV below r²SCAN's, and its conduction-band bottom 0.34 eV above r²SCAN's, whose gap is 2.11 eV with the supercell's settings. These values leave out spin–orbit coupling, which widens the ground state's gap by 0.02 eV. Unless it is said below, a deep level stays put while those edges move, so its depth changes by that edge's shift.", "The level (0/−2) takes more than one electron at once (negative U), and there the charge −1 lies 0.14 eV higher. The level (−2/−4) takes more than one electron at once (negative U), and there the charge −3 lies 0.16 eV higher. No positive state was found to be stable in the gap (though the crossing (+2/0) lies only 0.01 eV inside the valence band).", "At a charge of 0, it has 2 Th at 2.24 Å and 6 S at 2.95 to 3.64 Å, where S had 4 Th at 2.92 Å and 8 S at 3.30 to 3.52 Å (of which 2 Th are now 3.46 to 3.59 Å away and 2 S are now 3.73 to 3.98 Å away), and lies 0.6 Å off the site. At a charge of −2, it has 2 Th at 2.20 to 2.24 Å and 5 S at 2.99 to 3.56 Å, where S had 4 Th at 2.92 Å and 8 S at 3.30 to 3.52 Å (of which 2 Th are now 3.30 to 3.73 Å away and 3 S are now 3.53 to 3.93 Å away), and lies 0.7 Å off the site, and one S atom has moved 0.7 Å towards the defect's site. At a charge of −4, it has 2 Th at 2.16 to 2.25 Å and 6 S at 2.98 to 3.58 Å, where S had 4 Th at 2.92 Å and 8 S at 3.30 to 3.52 Å (of which 2 Th are now 3.42 to 3.67 Å away and 2 S are now 3.81 to 3.86 Å away), and lies 0.8 Å off the site, and 2 S atoms have moved 0.7 to 0.9 Å towards the defect's site.", "At a charge of +2 it or the atoms near it can rearrange, but the best such structure that was found misses being stable by 0.03 eV where it comes nearest: it has 3 S at 1.70 to 3.14 Å and 2 Th at 2.51 to 2.53 Å, where S had 4 Th at 2.92 Å and 8 S at 3.30 to 3.52 Å (of which 2 Th are now 3.55 to 4.17 Å away and 5 S are now 3.56 to 4.48 Å away), and lies 1.2 Å off the site.", "At a charge of −2 the defect can capture a hole from the valence-band top, which frees 2.13 eV. Its luminescence isn't settled, since its level (−1/−2) turns on whether one of its orbitals moves with a band edge, which is in doubt, so these numbers are only for information. The atoms then move, by 4.8 amu^½ Å in mass-weighted distance, and give 0.65 eV to phonons, so the emission peaks at 1.47 eV. Of that relaxation, 0.08 eV is the correction for the cell's size, mostly for the ions' polarisation beyond it. The motion and its forces are only those within the cell. By the forces that set off that motion, the phonons' mean energy is 23 meV, and so the Huang–Rhys factor is 28. That makes the band 0.29 eV wide at half its height in the cold, and 0.45 eV at 300 K. The two states' parabolas cross 0.83 eV up, which is the classical barrier to capture without light. Any error in HSE06's gap passes into these energies. This capture is at the level (−1/−2), 2.13 eV above the valence-band top and 0.61 eV below the conduction-band bottom. That isn't among the levels above, since the state at a charge of −1 misses being stable by 0.14 eV where it comes nearest. In that state, with one unpaired electron and 65% of the atoms' spin on four S, it has 2 Th at 2.23 Å and 6 S at 3.02 to 3.60 Å, where S had 4 Th at 2.92 Å and 8 S at 3.30 to 3.52 Å (of which 2 Th are now 3.41 to 3.60 Å away and 2 S are now 3.71 to 3.93 Å away), and lies 0.7 Å off the site.", "Much of the conduction-band bottom lies on Th, whose 5f levels r²SCAN misplaces, so the defect's levels are less sure than usual.", "These numbers aren't settled, and are only for information. With the Fermi level at the valence-band top, the formation energy came out at 4.19 eV at a charge of −1."], "on_the_method": {"known_error": "This sort of defect wasn't checked systematically, but donors' levels deeper than 0.1 eV were 0.4 eV from measured ones on average, and anion vacancies' 0.6 eV; formation energies were 0.5 eV off for Schottky and Frenkel pairs, nearly all in halides, and a like calculation of neutral oxygen vacancies was 0.8 eV off."}}, "run_times": {"this_property": ["Our DFT code, r²SCAN single point (28 atoms, 3×3×3 k-mesh): 25 s on 4 vCPUs (Intel Xeon).", "Our DFT code, HSE06 single point with band energies (28 atoms, 3×3×3 k-mesh, bands at 5 k-points): 3.5 min on 32 vCPUs (AMD EPYC).", "Our DFT code, r²SCAN single point with band energies (28 atoms, 32 k-points, bands at 4 k-points): 40 s on 4 vCPUs (Intel Xeon).", "Our DFT code, r²SCAN DFPT Γ-point phonons, permittivity and Born charges with their ground state (28 atoms, 36 k-points, 100-point k-mesh for the density and further k-points of its own for the field's response): 7.6 min on 16 vCPUs (Intel Xeon).", "pydefect, finite-size charge corrections, 42 runs: 2 to 4 s each on 4 vCPUs, summing to 1.7 min.", "Its runs, timed or not, include those on the perfect crystal, and any on an element, but not those behind its hull of competing phases."]}}